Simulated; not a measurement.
{"material": "amorphous As₃₉Ge₂₆S₃₅", "nominal_atomic_percent": {"As": 39.0, "Ge": 26.0, "S": 35.0}, "how_its_cells_were_made": "A learned potential (a NEP) cooled 6 melts of about 100 atoms (starting temperature 1200 K) at 0.7 K/ps, under 0.3 GPa, and another, PET-MAD, annealed them. VASP, in r²SCAN+rVV10 without spin, then relaxed each glass's atoms and volume at 0 K. The melts were cooled under a load, which was chosen to bring six trial glasses near their measured densities. So fast a quench leaves more disorder than a real glass has, and the composition may really crystallise or unmix.", "cell": "Number 6 of 6. One cell's values scatter about the glass's.", "atoms_in_the_cell": {"As": 40, "Ge": 27, "S": 36}, "structure": {"method": "A learned potential's quench, last relaxed in r²SCAN+rVV10 by our DFT code.", "cubic_cell_side_angstrom": 13.769, "positions_angstrom": {"As": [[1.01, 12.75, 3.45], [7.96, 7.67, 0.83], [5.52, 2.23, 4.32], [5.31, 3.97, 8.02], [10.18, 6.15, 8.89], [5.05, 11.74, 4.06], [7.34, 9.44, 2.54], [5.55, 0.64, 6.17], [9.54, 5.04, 12.42], [12.55, 5.42, 3.48], [13.76, 5.34, 7.27], [9.5, 4.03, 10.1], [7.5, 7.94, 10.93], [2.93, 3.98, 8.62], [0.01, 8.52, 8.74], [9.99, 5.56, 5.98], [4.14, 12.61, 10.0], [5.9, 1.62, 8.37], [3.47, 13.3, 5.24], [2.07, 1.93, 7.48], [11.9, 10.03, 9.55], [0.54, 12.27, 9.99], [8.97, 7.58, 4.92], [2.49, 11.08, 11.0], [12.89, 13.18, 1.86], [12.25, 6.56, 5.75], [9.5, 10.74, 6.27], [5.25, 12.98, 1.96], [7.01, 12.51, 5.48], [10.63, 9.39, 4.48], [11.76, 8.62, 11.61], [3.37, 1.46, 3.49], [10.62, 3.96, 4.15], [6.37, 6.31, 4.82], [13.61, 7.17, 10.83], [10.08, 9.07, 8.03], [8.4, 12.03, 10.46], [0.91, 12.49, 7.5], [11.89, 3.29, 10.34], [11.87, 4.24, 12.63]], "Ge": [[5.05, 5.11, 13.27], [0.49, 0.73, 0.25], [6.91, 0.79, 2.76], [11.19, 2.07, 0.05], [9.87, 7.09, 11.1], [11.48, 1.42, 7.06], [3.49, 3.12, 10.9], [3.05, 0.67, 11.28], [9.36, 6.68, 2.64], [2.34, 9.64, 8.98], [12.47, 5.49, 9.38], [2.0, 3.97, 0.33], [2.79, 7.47, 0.7], [3.06, 11.22, 7.15], [11.33, 12.27, 6.58], [4.66, 6.01, 2.83], [6.11, 12.16, 11.44], [0.67, 10.16, 1.41], [5.06, 4.41, 5.64], [8.08, 0.57, 13.37], [13.53, 2.9, 6.96], [8.4, 1.41, 8.99], [0.66, 10.61, 4.63], [5.49, 8.02, 8.14], [8.15, 9.79, 9.47], [6.85, 11.35, 0.98], [2.21, 2.8, 5.16]], "S": [[9.46, 2.32, 7.05], [4.08, 8.24, 2.33], [6.09, 0.44, 12.4], [2.46, 9.74, 5.46], [7.83, 12.9, 8.47], [11.5, 6.83, 2.05], [2.56, 0.1, 13.43], [8.77, 12.32, 0.31], [1.38, 8.9, 13.52], [13.21, 10.86, 6.65], [5.56, 4.1, 11.36], [12.78, 11.36, 0.55], [3.88, 6.87, 12.62], [11.75, 0.14, 5.16], [9.54, 10.09, 2.6], [0.61, 2.66, 1.44], [13.75, 9.01, 3.21], [11.43, 13.43, 8.49], [5.73, 10.53, 12.98], [3.59, 7.75, 9.29], [0.03, 2.73, 4.69], [2.93, 4.93, 5.12], [6.59, 5.79, 1.09], [1.1, 0.69, 10.17], [9.0, 4.48, 2.74], [7.02, 6.68, 9.06], [1.67, 4.05, 11.9], [1.49, 5.82, 1.47], [6.27, 10.11, 8.21], [8.39, 13.62, 4.13], [4.14, 3.42, 0.69], [12.73, 0.84, 12.49], [7.82, 2.07, 1.24], [4.97, 7.67, 5.96], [9.6, 1.47, 12.13], [2.29, 11.53, 2.06]]}}, "density": {"method": "The volume that VASP's r²SCAN+rVV10 gave after the learned potential's quench.", "known_error": "It was about 4% under the measured density in 32 chalcogenide glasses and films.", "g_per_cm3": 3.89}, "thermal_conductivity": {"method": "Calculated by the harmonic theory of Allen and Feldman, in r²SCAN+rVV10 without spin, by our plane-wave PAW DFT code. That relaxed the cell's atoms again at its volume, to 0.003 eV/Å, and found its force constants by perturbation theory, at 300 eV and Γ. They were interpolated to 4×4×4 wavevectors, with the long-ranged forces of the Born charges. A mode's diffusivity sums its couplings to the others by the heat flux, and we gave that sum's delta function a Gaussian's standard deviation of 0.55 meV, which is four spacings of the lower half of the modes. The modes have Bose–Einstein statistics, and the structure is frozen at every temperature. Anharmonicity, the long free paths of sound waves, any electrons' heat and a film's interfaces are left out.", "known_error": "It usually reads low, and it failed its check on changes. For about 35 chalcogenide glasses and films at room temperature, it gave a median of about 0.75 of the measured value, and 0.6 to 1.15 for eight in ten. Most bulk selenides read about 0.7, as did Ge₂Sb₂Te₅, the best-measured film, while one laboratory's films and two Te-rich glasses mostly read high. It followed the changes among bulk Ge–Ga–Se glasses, but among like tellurides it did worse than assuming none. Other temperatures are unchecked, and many such glasses soften or crystallise below 600 K.", "at_300_k_w_per_m_k": 0.195, "along_x_y_and_z_at_300_k_w_per_m_k": [0.19, 0.216, 0.18], "by_temperature_w_per_m_k": {"100 K": 0.168, "150 K": 0.183, "200 K": 0.189, "250 K": 0.193, "300 K": 0.195, "400 K": 0.197, "500 K": 0.198, "600 K": 0.199}}, "dielectric_response": {"method": "Perturbation theory in r²SCAN+rVV10 by our DFT code, on one shifted k-point, with the ions' part from the harmonic modes at Γ. One soft mode can dominate that part in a cell.", "known_error": "These weren't checked against measurements, and defect levels in a quenched cell's gap can inflate them. In 99 chalcogenide cells the electronic constant was a median 6% above that of a method in VASP, and the static one 9%. In this cell, the program warned that the k-points may be too few for this response.", "electronic_dielectric_constant": 9.2, "static_dielectric_constant": 12.1, "mean_born_charges_e": {"As": 0.02, "Ge": 2.21, "S": -1.68}}, "run_times": ["r²SCAN+rVV10 relaxation, perturbation theory with a field and Allen–Feldman sums in our DFT code (103 atoms): 840 s on 16 vCPUs (AMD EPYC)."]}